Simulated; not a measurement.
{"formula": "KLiYF5", "space_group": "P2_1/c", "property": "effective masses", "method": {"name": "r²SCAN without spin–orbit coupling or phonons, as the bare bands' conductivity masses, averaged over each edge's carriers at 300 K", "program": "The DFT code and BoltzTraP2 26.3.1", "known_error": "We have no test on bands as narrow as its holes', whose masses depend strongly on the functional, and whose real carriers often hop as small polarons, while in our tests the electrons' masses of 12 semiconductors were 8% off HSE06's."}, "notes": ["A carrier's mass is the harmonic mean over directions.", "The distance to the next band is the least at one k-point, among the states within 0.1 eV of the edge.", "Values are capped at 50 mₑ. A heavier mass is only rough, and the interpolation's noise can make it far too light.", "Coordinates of k are in the reciprocal axes of the conventional cell.", "The remaining notes are on the crystal's structure and ground state.", "The gap of a halide in r²SCAN is typically 25 to 35% too narrow, by our tests."], "values": {"electron_mass_mₑ": 0.66, "electron_masses_by_direction_mₑ": {"along b": 0.62, "at 13° from the normal to the ab plane": 0.66, "at 13° from a": 0.72}, "electron_density_of_states_mass_mₑ": 0.66, "effective_density_of_conduction_states_at_300_K_per_cm3": 1.3e+19, "conduction_bottom_at": "Γ", "distance_to_the_next_conduction_band_eV": 0.61, "hole_mass_mₑ": 7.4, "hole_masses_by_direction_mₑ": {"along [10−1]": 2.7, "at 2° from [101]": 33, "along b": "over 50"}, "hole_density_of_states_mass_mₑ": 20, "effective_density_of_valence_states_at_300_K_per_cm3": 2.2e+21, "valence_top_at": "near k = (0.16, 0.23, 0.21)", "distance_to_the_next_valence_band_eV": 0.0}, "structure": {"cell": {"a": 6.447, "b": 11.697, "c": 6.269, "beta": 113.58}, "sites": [["K", "4e", 0.0551, 0.1508, 0.0408], ["Li", "4e", 0.4394, 0.745, 0.5391], ["Y", "4e", 0.3176, 0.5026, 0.18], ["F", "4e", 0.044, 0.5095, 0.8249], ["F", "4e", 0.276, 0.6966, 0.2218], ["F", "4e", 0.2908, 0.175, 0.7834], ["F", "4e", 0.3345, 0.5331, 0.549], ["F", "4e", 0.4619, 0.1058, 0.4627]], "relaxed_in": "r²SCAN", "starting_structure": "a measured one from the Crystallography Open Database"}, "ground_state": {"method": "r²SCAN", "program": "dft", "energy_above_hull_meV_per_atom": 0, "magnetic_order": "none"}, "notes_on_the_results": {"notes": ["Holes, whose edge lies at a point near k = (0.16, 0.23, 0.21): 2.70 mₑ along [10−1], 33.0 at 2° from [101] and 280 along b, with a harmonic mean of 7.43. Their density-of-states mass, with all bands and valleys, is 19.6 mₑ. Two bands meet at the edge."]}, "run_times": {"this_property": ["r²SCAN single point with band energies, 6 runs (32 atoms, 24 k-points): from 10 s (bands at 12 k-points) to 42 s (bands at 320 k-points) on 16 vCPUs (AMD EPYC), summing to 3.0 min.", "r²SCAN single point with band energies (32 atoms, 24 k-points, bands at 1 k-point): 18 s on 4 vCPUs (AMD EPYC).", "BoltzTraP2, band interpolation and Boltzmann transport (32 atoms, 20 bands, 560 irreducible k-points): 27 s on 4 vCPUs (Intel Xeon).", "Together these used 50 vCPU-minutes."]}}